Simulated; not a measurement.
{"material": "amorphous SiO₂/largely crystalline HfO₂ with an oxide layer of 50% Al and 50% Ba", "family": "dipole layers between amorphous silica and largely crystalline hafnia", "design": {"dopant": "Ba", "codopant": "Al", "share": 50}, "added_cations_1e14_per_cm2": {"Al": 3.63, "Ba": 3.63}, "method": "Learned potentials made this structure. NEP89 quenched the two films, and PET-MAD relaxed them, and then, with every mass set to 25 u, melted the middle of the stack at 5000 K, held it at 3200 K for 4.5 ps, cooled it to 1400 K in 9 ps and then to 100 K, and relaxed it. r²SCAN at 500 eV (PAW, Γ point, dipole correction) then relaxed it for up to 12 steps, towards 0.12 eV/Å. Atoms tagged 0 stayed where the potentials put them, and those tagged 2 moved as one body. The undoped stacks' and crystalline oxides' values were calculated beforehand in the DFT code, with the same PAW files. A threshold shift is the vacuum step of a blank, which is the same stack with a layer of HfO₂, less this stack's.", "check_against_measurements": "This method missed its check: for six elements, differences between mean shifts were 0.32 V off, where 0.25 was allowed and predicting no change gives 0.44. That supports a large change's direction, and not its size. The other quantities are unchecked. Measured with Al alone, in other stacks: +40 mV for each 10¹⁴/cm² (Suarez-Segovia et al., IEEE Electron Device Letters), and +0.12 V for 0.56 nm of its oxide (Zheng et al., IEEE Transactions on Electron Devices, 2022). No measured shift was compared for Ba.", "limits": "There is no silicon channel, gate metal or fixed charge, and the layer was put at the interface by hand. The potentials have no explicit long-range electrostatics. PET-MAD's energies favour large dipoles more than r²SCAN's do, so it probably exaggerates differences between layers. The slab's free faces can set its gap. The melt's height is fixed by an assumed volume for each oxide, which the added thickness mostly repeats.", "note": "This is one small glass. Its step scatters from glass to glass by 0.6 to 1.2 V, depending on the layer, so only the mean of many is a prediction. A state's shares are as the DFT code divides it among the atoms, and another division would give other shares.", "zero_of_the_shifts": "The blank only adds HfO₂ to HfO₂, which should shift nothing, yet its vacuum step lies 0.26 ± 0.05 V from that of the stack with no layer, for an unknown cause. So the zero of these shifts is unsure by about that much, and those from the blank were mostly more negative than the measured ones.", "threshold_shift_of_all_cells_V": {"mean": -0.695, "standard_error": 0.081, "cells": 128, "mean_from_the_stack_with_no_layer": -0.43}, "r2SCAN": {"vacuum_step_hafnia_less_silica_eV": 0.15, "slab_gap_eV": 3.792, "highest_filled_state_shares": {"O": 0.95, "Si": 0.0, "Hf": 0.05, "Ba": 0.0, "Al": 0.0}, "lowest_empty_state_shares": {"O": 0.69, "Si": 0.19, "Hf": 0.0, "Ba": 0.11, "Al": 0.01}, "threshold_shift_V": -1.321, "largest_force_left_eV_per_angstrom": 0.115, "dopants": {"Al": {"effective_coordination_number": 3.93, "oxygen_bond_angstrom": 1.779, "share_of_its_oxygens_on_Si": 0.0, "share_of_its_oxygens_on_Hf": 0.77}, "Ba": {"effective_coordination_number": 4.24, "oxygen_bond_angstrom": 2.616, "share_of_its_oxygens_on_Si": 0.15, "share_of_its_oxygens_on_Hf": 0.69}}, "Si_O_Si_bridges": 48, "oxygens_on_one_Si": 1, "O_O_bonds": 0}, "structure_from_the_learned_potentials": {"cell_angstrom": [10.5, 10.5, 29.0], "elements": "O O O O O Si Si O O O O O O O Si O O Si O O O Si Si Si Si O O Si O O O Si O Si O O O O O O O Si O O O Si O Si O O Si Si O O Si O Si O O Si Si O O O Si O Si O O Si O Si Hf Hf Hf Hf Hf O O O O Hf O O Hf O Hf Hf Hf O O O O Hf O Hf O O O O O O O O O O O O O O O Hf Hf O Hf O Hf O O O Hf O Hf O O O O Hf O Hf O Hf Hf Hf O O O O O O O O O Hf O Ba O O Ba Al O O Al Ba O Ba O O Al Al O O", "tags": "111011110011111000011110100010110000011011011000010000010010110001100001212121212122212122111222111222212211211212212212111122111111212212212211111111111111111111", "positions_angstrom": [[3.33, 8.454, 12.753], [2.365, 7.769, 10.35], [2.175, 4.654, 9.969], [6.349, 4.383, 5.683], [7.067, 8.858, 9.381], [3.163, 7.306, 11.675], [1.933, 4.558, 11.569], [4.755, 7.064, 11.213], [3.03, 7.819, 6.036], [0.044, 4.913, 8.414], [10.089, 0.221, 9.926], [8.292, 3.635, 11.951], [8.55, 9.586, 11.693], [6.146, 4.916, 11.391], [1.923, 0.727, 11.389], [4.617, 9.996, 6.204], [5.6, 1.878, 5.69], [1.66, 4.864, 8.47], [2.139, 3.711, 7.438], [2.342, 6.013, 12.212], [7.403, 7.287, 11.378], [6.831, 3.434, 11.323], [2.469, 8.994, 9.322], [7.954, 4.515, 5.948], [6.14, 6.38, 10.753], [3.749, 8.804, 8.384], [10.024, 2.492, 7.369], [2.183, 3.877, 5.817], [6.709, 2.851, 9.803], [4.959, 3.397, 7.763], [0.818, 10.228, 12.151], [9.902, 2.97, 11.38], [3.728, 3.622, 5.387], [8.817, 10.15, 6.084], [9.662, 0.844, 5.352], [1.021, 2.878, 5.222], [1.15, 9.013, 8.382], [5.686, 2.516, 12.185], [6.344, 6.399, 9.154], [2.187, 6.271, 7.875], [0.369, 4.217, 11.954], [4.107, 2.45, 11.659], [5.723, 0.973, 8.162], [9.561, 8.242, 9.718], [2.547, 10.39, 10.133], [6.803, 7.678, 8.234], [1.872, 5.429, 5.408], [10.202, 9.527, 8.866], [5.679, 7.827, 7.065], [1.117, 2.076, 11.063], [5.149, 3.364, 6.135], [10.038, 2.383, 5.741], [9.385, 9.998, 7.585], [8.171, 4.303, 7.563], [5.798, 0.552, 6.58], [4.216, 2.287, 10.04], [9.48, 3.697, 8.311], [8.848, 3.365, 5.201], [9.375, 1.548, 12.1], [4.233, 8.568, 6.87], [8.191, 8.461, 10.539], [9.444, 3.107, 9.809], [7.244, 10.468, 6.2], [8.555, 5.945, 5.431], [9.135, 7.288, 6.15], [3.18, 3.662, 12.139], [5.406, 2.376, 8.932], [8.223, 7.359, 7.509], [0.26, 7.228, 6.328], [1.817, 6.752, 6.363], [8.934, 8.699, 5.349], [9.847, 0.134, 11.536], [0.957, 1.362, 23.362], [5.29, 4.89, 19.601], [3.551, 3.112, 22.278], [10.453, 8.355, 19.637], [8.8, 6.612, 22.254], [3.855, 3.142, 20.191], [2.435, 4.86, 21.982], [6.36, 6.72, 19.588], [7.68, 4.862, 21.97], [2.555, 3.106, 18.616], [4.922, 3.116, 23.751], [7.364, 10.106, 23.788], [6.216, 1.36, 23.374], [9.082, 10.19, 20.145], [3.552, 6.613, 22.275], [7.815, 3.173, 18.334], [8.798, 10.111, 22.253], [2.108, 3.109, 23.799], [9.168, 4.908, 18.084], [7.94, 2.708, 16.243], [1.486, 4.834, 18.29], [6.217, 4.861, 23.371], [10.166, 3.111, 23.729], [0.961, 4.859, 23.364], [1.077, 3.072, 20.025], [6.618, 1.385, 18.18], [7.572, 7.097, 16.226], [4.961, 1.368, 21.792], [4.962, 8.362, 21.791], [7.365, 6.612, 23.785], [2.107, 6.612, 23.791], [3.809, 10.081, 20.11], [7.681, 8.361, 21.967], [10.208, 1.365, 21.773], [2.909, 6.141, 16.368], [7.974, 10.249, 16.278], [10.209, 8.366, 21.774], [1.341, 8.341, 17.999], [2.613, 0.116, 16.297], [6.218, 8.359, 23.369], [7.901, 6.568, 18.22], [7.365, 3.113, 23.787], [0.96, 8.363, 23.362], [3.84, 6.571, 20.001], [3.55, 10.115, 22.274], [4.921, 10.115, 23.746], [3.804, 8.418, 18.09], [2.106, 10.112, 23.795], [2.573, 10.099, 18.387], [9.067, 6.568, 20.089], [5.266, 1.392, 19.744], [6.358, 10.102, 19.995], [10.167, 6.613, 23.729], [4.921, 6.613, 23.751], [9.056, 3.087, 20.033], [5.183, 8.428, 19.584], [1.075, 6.665, 19.89], [2.513, 6.655, 18.364], [6.369, 3.176, 19.875], [10.472, 4.895, 19.671], [8.798, 3.112, 22.254], [10.458, 1.373, 19.689], [2.433, 1.364, 21.979], [10.209, 4.86, 21.776], [9.178, 1.296, 18.072], [2.436, 8.365, 21.981], [4.959, 4.866, 21.791], [1.083, 10.124, 19.809], [10.165, 10.117, 23.728], [7.68, 1.361, 21.976], [5.706, 9.189, 14.91], [7.802, 10.158, 18.522], [6.388, 8.797, 17.837], [5.167, 1.492, 15.977], [3.357, 1.085, 12.218], [0.025, 1.389, 15.511], [2.916, 8.348, 15.218], [1.551, 1.54, 16.271], [4.032, 4.55, 18.052], [6.675, 4.827, 17.962], [8.978, 1.26, 16.244], [5.558, 9.623, 12.536], [2.577, 3.025, 16.376], [7.252, 4.817, 14.918], [3.892, 1.376, 18.285], [4.981, 4.051, 15.306], [6.914, 8.752, 16.101], [3.628, 4.531, 16.251], [1.325, 1.456, 18.077], [8.972, 8.4, 18.278]]}, "structure_after_r2SCAN": {"cell_angstrom": [10.5, 10.5, 29.0], "elements": "O O O O O Si Si O O O O O O O Si O O Si O O O Si Si Si Si O O Si O O O Si O Si O O O O O O O Si O O O Si O Si O O Si Si O O Si O Si O O Si Si O O O Si O Si O O Si O Si Hf Hf Hf Hf Hf O O O O Hf O O Hf O Hf Hf Hf O O O O Hf O Hf O O O O O O O O O O O O O O O Hf Hf O Hf O Hf O O O Hf O Hf O O O O Hf O Hf O Hf Hf Hf O O O O O O O O O Hf O Ba O O Ba Al O O Al Ba O Ba O O Al Al O O", "tags": "111011110011111000011110100010110000011011011000010000010010110001100001212121212122212122111222111222212211211212212212111122111111212212212211111111111111111111", "positions_angstrom": [[3.292, 8.494, 12.814], [2.372, 7.814, 10.385], [2.183, 4.662, 9.961], [6.349, 4.383, 5.683], [7.064, 8.878, 9.349], [3.144, 7.35, 11.734], [1.919, 4.592, 11.564], [4.739, 7.106, 11.265], [3.03, 7.819, 6.036], [0.044, 4.913, 8.414], [10.092, 0.232, 9.911], [8.283, 3.677, 11.897], [8.53, 9.631, 11.672], [6.112, 4.946, 11.375], [1.897, 0.759, 11.363], [4.617, 9.996, 6.204], [5.6, 1.878, 5.69], [1.66, 4.864, 8.47], [2.139, 3.711, 7.438], [2.312, 6.04, 12.204], [7.381, 7.323, 11.367], [6.808, 3.471, 11.33], [2.469, 9.008, 9.331], [7.954, 4.515, 5.948], [6.108, 6.423, 10.772], [3.749, 8.804, 8.384], [10.024, 2.492, 7.369], [2.183, 3.877, 5.817], [6.688, 2.858, 9.812], [4.959, 3.397, 7.763], [0.797, 10.271, 12.151], [9.862, 3.014, 11.372], [3.728, 3.622, 5.387], [8.817, 10.15, 6.084], [9.662, 0.844, 5.352], [1.021, 2.878, 5.222], [1.15, 9.013, 8.382], [5.65, 2.548, 12.178], [6.311, 6.424, 9.164], [2.187, 6.271, 7.875], [0.357, 4.243, 11.926], [4.08, 2.478, 11.636], [5.723, 0.973, 8.162], [9.543, 8.258, 9.722], [2.538, 10.418, 10.118], [6.803, 7.678, 8.234], [1.872, 5.429, 5.408], [10.202, 9.527, 8.866], [5.679, 7.827, 7.065], [1.106, 2.103, 11.033], [5.149, 3.364, 6.135], [10.038, 2.383, 5.741], [9.385, 9.998, 7.585], [8.171, 4.303, 7.563], [5.798, 0.552, 6.58], [4.197, 2.29, 10.022], [9.48, 3.697, 8.311], [8.848, 3.365, 5.201], [9.36, 1.586, 12.081], [4.233, 8.568, 6.87], [8.166, 8.497, 10.537], [9.433, 3.1, 9.79], [7.244, 10.468, 6.2], [8.555, 5.945, 5.431], [9.135, 7.288, 6.15], [3.164, 3.688, 12.13], [5.401, 2.377, 8.935], [8.223, 7.359, 7.509], [0.26, 7.228, 6.328], [1.817, 6.752, 6.363], [8.934, 8.699, 5.349], [9.826, 0.173, 11.52], [0.327, 2.066, 23.431], [4.635, 5.59, 19.669], [2.922, 3.816, 22.346], [9.838, 9.059, 19.712], [8.17, 7.316, 22.323], [3.215, 3.848, 20.247], [1.805, 5.565, 22.051], [5.718, 7.407, 19.7], [7.05, 5.567, 22.038], [1.908, 3.803, 18.678], [4.292, 3.82, 23.82], [6.734, 10.81, 23.856], [5.586, 2.064, 23.442], [8.455, 10.9, 20.217], [2.922, 7.318, 22.343], [7.164, 3.868, 18.432], [8.168, 10.816, 22.322], [1.479, 3.814, 23.867], [8.508, 5.599, 18.164], [7.272, 3.379, 16.332], [0.825, 5.53, 18.34], [5.587, 5.566, 23.44], [9.537, 3.816, 23.798], [0.331, 5.563, 23.433], [0.444, 3.77, 20.091], [5.969, 2.067, 18.261], [7.012, 7.769, 16.317], [4.332, 2.072, 21.861], [4.332, 9.066, 21.859], [6.736, 7.316, 23.854], [1.477, 7.316, 23.86], [3.173, 10.779, 20.157], [7.051, 9.065, 22.035], [9.579, 2.069, 21.841], [2.254, 6.851, 16.405], [7.354, 10.931, 16.377], [9.58, 9.07, 21.843], [0.71, 9.042, 18.072], [1.979, 0.798, 16.339], [5.588, 9.063, 23.438], [7.26, 7.277, 18.348], [6.735, 3.817, 23.856], [0.331, 9.067, 23.431], [3.196, 7.275, 20.057], [2.92, 10.819, 22.342], [4.291, 10.819, 23.814], [3.188, 9.114, 18.125], [1.476, 10.817, 23.864], [1.933, 10.784, 18.436], [8.437, 7.269, 20.157], [4.613, 2.082, 19.808], [5.718, 10.788, 20.071], [9.538, 7.317, 23.797], [4.291, 7.318, 23.819], [8.419, 3.785, 20.105], [4.537, 9.116, 19.661], [0.442, 7.358, 19.949], [1.869, 7.348, 18.418], [5.723, 3.878, 19.938], [9.833, 5.588, 19.737], [8.168, 3.817, 22.323], [9.827, 2.071, 19.763], [1.804, 2.068, 22.048], [9.579, 5.564, 21.845], [8.529, 2.003, 18.156], [1.806, 9.07, 22.05], [4.33, 5.571, 21.86], [0.462, 10.83, 19.874], [9.535, 10.822, 23.796], [7.05, 2.065, 22.045], [5.166, 9.772, 14.998], [7.167, 10.854, 18.623], [5.798, 9.427, 17.939], [4.531, 2.198, 16.031], [3.328, 1.116, 12.204], [-0.626, 2.088, 15.594], [2.511, 9.028, 15.24], [0.913, 2.224, 16.334], [3.365, 5.272, 18.112], [6.021, 5.536, 18.023], [8.336, 1.952, 16.34], [5.457, 9.784, 12.642], [1.926, 3.72, 16.434], [6.614, 5.524, 15.162], [3.251, 2.08, 18.338], [4.324, 4.745, 15.394], [6.356, 9.411, 16.224], [2.957, 5.233, 16.316], [0.683, 2.147, 18.134], [8.354, 9.102, 18.364]]}, "run_times": ["melt and quench of 2 cells with the learned potential PET-MAD, 64 runs (162 atoms): 2,515 to 5,271 s each on 4 vCPUs (AMD EPYC, Intel Xeon).", "r²SCAN relaxation, 128 runs (162 atoms): 84 to 915 s each on 16 vCPUs (AMD EPYC, Intel Xeon).", "HSE06 single point, 4 runs (162 atoms): 379 to 1,149 s each on 16 vCPUs (AMD EPYC, Intel Xeon)."]}